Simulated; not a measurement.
{"step": "Ga• + HCl → Ga–Cl + H", "site": "a dangling bond on Ga, backed by three As", "place": "0.8 Å into the In₀.₅Ga₀.₅As from interface 2, the lower (110) face of In₀.₅Ga₀.₅As under Al₂O₃", "stack": "Al₂O₃ on In₀.₅Ga₀.₅As(110)", "series": ["a molecule that passivates one dangling bond and frees an H atom (at H118, a dangling bond on Ga, backed by three As) in a stack of Al₂O₃ on In₀.₅Ga₀.₅As(110), by the molecule", "the step X• + HCl → X–Cl + H (X is the site's own atom), at the dangling bonds in a stack of Al₂O₃ on In₀.₅Ga₀.₅As(110)"], "model": "The clean cell has 262 atoms and is 11.8 × 12.5 Å in the plane. It repeats 18 Å of In₀.₅Ga₀.₅As and 12 Å of amorphous Al₂O₃, with no vacuum. The cell is a periodic stack of 18 Å of In₀.₅Ga₀.₅As(110), at its own r²SCAN lattice in the plane, and 12 Å of amorphous Al₂O₃, of about 3.2 g/cm³. The alloy is ordered, with In and Ga in alternate (110) planes, and Ga in the outer ones. The channel's two faces have 8 Ga–O, 4 As–Al, 2 Ga–H and 2 As–H bonds. The film has just enough oxygen to close every shell. The learned potentials NEP89 and PET-MAD melted the film and cooled it over about 110 ps, with restraints that kept the faces' chosen bonds, the layers and a small dipole, and kept it from crystallising. It was chosen from several such quenches for a clean gap and a weak field in the channel, in r²SCAN. r²SCAN made and undid 12 defects in it, to let it settle, and relaxed its atoms and its period. A real interface has many local structures, and this is only one model. Its faces' As was allowed to bond to the film's metal but not to O, which sets a large dipole. Six As and two Ga atoms there are threefold. In HSE06 the film's bands, and probably its defects' levels with them, lie 1.5 eV lower against the channel than on a cation-terminated (001) face, and the barrier for electrons is 1.2 eV in place of 2.8. Measured barriers are nearer the latter.", "method": "Plane-wave PAW DFT, with waves that fade out about a cutoff of 510 eV and end at 561, the one k-point (¼, ¼, ¼) and 0.01 eV of Gaussian smearing. A model of springs sketched routes for this step, with its possible partners and the sides from which they meet. PET-MAD and another learned potential followed those, and proposed 8 routes. The meta-GGA r²SCAN took a single point at each one's top, and relaxed the ends of each, with all atoms free in a fixed lattice.", "no_result": "No barrier could be calculated, as no route that was tried had both two stable ends and a converged band.", "each_route_in_r²SCAN": ["Its start relaxed to the end's bonds, or most of the way.", "Its start relaxed to the end's bonds, or most of the way.", "Its start relaxed to the end's bonds, or most of the way and its end relaxed to quite another structure.", "Its start relaxed to the end's bonds, or most of the way.", "Its start relaxed to the end's bonds, or most of the way.", "Its start relaxed to the end's bonds, or most of the way and its end relaxed to quite another structure.", "Its end relaxed to quite another structure.", "Its start relaxed to the end's bonds, or most of the way."], "what_one_route's_ends_relaxed_to_in_r²SCAN": {"start": [{"atom": "Cl263", "bonds_angstrom": {"Al255": 2.565, "Ga5": 2.658}, "bond_angles_degrees": [113.6]}, {"atom": "H264", "bonds_angstrom": {"As12": 1.509}}, {"atom": "Ga5", "bonds_angstrom": {"As17": 2.472, "As1": 2.477, "As6": 2.49, "Cl263": 2.658}, "bond_angles_degrees": [98.7, 99.8, 102.1, 114.7, 117.3, 118.8]}], "end": [{"atom": "Cl263", "bonds_angstrom": {"Ga5": 2.453}}, {"atom": "H264", "bonds_angstrom": {"As12": 1.509}}, {"atom": "Ga5", "bonds_angstrom": {"Cl263": 2.453, "As17": 2.481, "As1": 2.488, "As6": 2.502}, "bond_angles_degrees": [101.8, 102.0, 102.7, 113.5, 116.0, 117.5]}]}, "run_times": ["r²SCAN relaxation (262 atoms): 150 s on 16 vCPUs (AMD EPYC).", "r²SCAN single point with a search for lower states in the DFT code (262 atoms): 126 s on 32 vCPUs (AMD EPYC).", "sketches of the reaction's routes from a model of springs: 3 s on 2 vCPUs (Intel Xeon).", "searches for saddles and their ends with a learned potential, and not DFT (263 atoms): 66 s on one shared H100.", "r²SCAN single point, 8 runs (263 atoms): 82 to 151 s each on 32 vCPUs (AMD EPYC, AMD EPYC 9755, Intel Xeon).", "r²SCAN relaxation of a reaction's end in the DFT code, 8 runs (263 atoms): 379 to 1,248 s each on 32 vCPUs (AMD EPYC, Intel Xeon).", "r²SCAN relaxation of a reaction's end in the DFT code, 16 runs (263 atoms): 23 to 61 s each on one H100.", "search of the reaction's routes with the learned potential PET-MAD (263 atoms): 987 s on 16 vCPUs (AMD EPYC)."]}